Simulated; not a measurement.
{"formula": "Ba5Ga2Al3Sn", "space_group": "P-6m2", "property": "relaxed structure and formation energy", "method": {"name": "r²SCAN", "program": "dft", "known_error": "On alloys and other crystals with few anions or none in our tests, it missed measured formation enthalpies by 0.05 eV per atom and volumes by 1.5% on average. Its competing phases and elements may have used any of our builds. Put on one zero, their energies agreed within 0.13 meV per atom in nine of ten, but about one magnetic run in fifty ended in another state."}, "notes": ["A learned potential took the relaxation's first steps, and DFT finished it. No distortion of lower symmetry was looked for, except any that an order of spins or orbitals brings, so the crystal may be unstable against one.", "The values with spin–orbit coupling rest on a further run, with no atom moved. All the others leave it out.", "The hull is built from a list of measured and predicted phases of these elements, in the same method. Most of those were relaxed by a learned potential and then loosely by DFT, which in a few left the potential's cell as it was.", "The states at the Fermi level are averaged over about 0.1 eV.", "A label such as Ba1 counts that element's sites, in the structure's order.", "Our list of phases has no other structure of this formula, so none was compared.", "r²SCAN puts grey tin, the reference for Sn, about 0.1 eV per atom too far below white tin, the metal (against the real difference in Mehl et al., arXiv:2010.07168). So a metal's formation energy can be about 0.1 eV too high for each Sn atom, as our fit to measured intermetallics also finds, with a wide scatter. That changes its energy above the hull only where elemental Sn is a competing phase."], "structure": {"cell": {"a": 5.99, "c": 11.192}, "sites": [["Ba", "1a", 0, 0, 0], ["Ba", "2h", "1/3", "2/3", 0.3261], ["Ba", "2i", "2/3", "1/3", 0.2014], ["Ga", "2g", 0, 0, 0.3227], ["Al", "3k", 0.8257, 0.1743, 0.5], ["Sn", "1c", "1/3", "2/3", 0]], "relaxed_in": "r²SCAN", "before_relaxation": {"source": "a calculated one from the Open Quantum Materials Database", "space_group": "P-6m2", "cell": {"a": 6.056, "c": 11.131}, "sites": [["Ba", "1a", 0, 0, 0], ["Ba", "2h", "1/3", "2/3", 0.328], ["Ba", "2i", "2/3", "1/3", 0.2002], ["Ga", "2g", 0, 0, 0.3224], ["Al", "3k", 0.8225, 0.1775, 0.5], ["Sn", "1c", "1/3", "2/3", 0]]}}, "values": {"formation_energy_eV_per_atom": -0.537, "energy_above_hull_meV_per_atom": 0, "cohesive_energy_eV_per_atom": 3.26, "band_gap_eV": 0.0, "states_at_fermi_level_per_eV_per_atom": 0.23, "unenhanced_sommerfeld_coefficient_mJ_per_K2_per_mol_of_atoms": 0.54, "density_g_per_cm3": 4.9, "volume_Å3_per_atom": 31.61, "magnetic_order": "none", "formation_energy_with_spin_orbit_eV_per_atom": -0.538, "band_gap_with_spin_orbit_eV": 0.0, "states_at_fermi_level_with_spin_orbit_per_eV_per_atom": 0.23, "dimensions_of_bonding": 3, "is_polar": false, "nearest_neighbours_Å": {"Ga–Al": 2.68, "Ba–Ga": 3.46, "Ba–Sn": 3.46}, "neighbours": {"Ba1": "3 Sn at 3.46 Å, 2 Ga at 3.61 Å and 6 Ba at 4.13 Å", "Ba2": "3 Ga at 3.46 Å, 6 Al at 3.57 Å, 1 Sn at 3.65 Å and 4 Ba (3 at 3.73 and 1 at 3.89 Å)", "Ba3": "3 Ga at 3.71 Å, 3 Al at 3.73 Å, 7 Ba (3 at 3.73, 3 at 4.13 and 1 at 4.51 Å) and 3 Sn at 4.13 Å", "Ga": "3 Al at 2.68 Å and 7 Ba (3 at 3.46, 1 at 3.61 and 3 at 3.71 Å)", "Al": "2 Ga at 2.68 Å, 4 Al (2 at 2.86 and 2 at 3.13 Å) and 6 Ba (4 at 3.57 and 2 at 3.73 Å) [icosahedron]", "Sn": "11 Ba (3 at 3.46, 2 at 3.65 and 6 at 4.13 Å)"}, "shortest_distances_of_other_pairs_Å": {"Ga–Ga": 3.97}, "lowest_mixture_of_other_formulas": [{"formula": "Ba3Ga2Al3", "space_group": "P6_3/mmc", "share_of_atoms": 0.727, "formation_energy_eV_per_atom": -0.426, "structure_is_from": "the Materials Project"}, {"formula": "Ba2Sn", "space_group": "Pnma", "share_of_atoms": 0.273, "formation_energy_eV_per_atom": -0.769, "structure_is_from": "the Materials Project"}], "energy_above_that_mixture_meV_per_atom": -18}, "notes_on_the_results": {"notes": ["The formation energy is relative to bcc Ba, α-Ga, fcc Al and grey Sn.", "The relaxed crystal is itself among the listed phases, one from OQMD.", "No moments survive from a start with parallel spins."]}, "run_times": {"relaxation_and_ground_state": ["The learned potential PET-MAD, first guess at the structure, which DFT may not use (11 atoms): 12 s on 4 vCPUs (AMD EPYC).", "r²SCAN single point, 4 runs (11 atoms): from 14 s (144 k-points, light settings) to 29 s (144 k-points, spin-polarised, light settings) on 4 vCPUs (AMD EPYC), summing to 93 s.", "r²SCAN relaxation (11 atoms, 196 k-points, 5 steps): 13 s on 16 vCPUs (AMD EPYC).", "r²SCAN single point with band energies (11 atoms, 196 k-points, bands at 84 k-points): 17 s on 16 vCPUs (AMD EPYC).", "r²SCAN single point with density of states (11 atoms, 75 k-points, 600-point k-mesh for the density of states): 30 s on 4 vCPUs (AMD EPYC).", "r²SCAN+SOC single point with density of states (11 atoms, 75 k-points, 600-point k-mesh for the density of states): 23 s on 16 vCPUs (AMD EPYC).", "Together these used 23 vCPU-minutes."]}}